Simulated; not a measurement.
{"formula": "In4AsP3", "space_group": "P-43m", "property": "Raman spectrum", "method": {"name": "harmonic modes at Γ, from force constants by displacements in r²SCAN+rVV10, and Born charges and Raman tensors by perturbation theory in r²SCAN, with Placzek's formula for a powder's areas at 532 nm and 300 K, off resonance", "program": "The DFT code, with our own scripts for the modes, their symmetries and their areas", "known_error": "In our tests on 40 insulators, half of 110 measured Raman lines were met within 1.4%, and nine in ten within 7%; the line of largest area was the one that is measured strongest in 8 of 10 crystals (whose spectra we took from memory), and no efficiency was set against a measured one."}, "notes": ["Strongest means of largest area. Widths aren't calculated, and a narrow line may stand taller.", "Only a few kinds of bond are examined in naming a mode's motion, so it may also stretch others."], "caution": "Some of these results are doubtful; see the notes after them.", "values": {"lines_allowed_by_symmetry": 6, "strongest_line_cm-1": 301, "strongest_line_percent_of_area": 53, "strongest_line_efficiency_1e-9_per_cm_per_sr": 1300, "total_efficiency_1e-9_per_cm_per_sr": 2500, "lines": [{"frequency_cm-1": 61, "symmetry": "T2", "area_percent_of_strongest": 3, "kinetic_energy_and_motion": "In 78%, As 15%"}, {"frequency_cm-1": 176, "symmetry": "E", "area_percent_of_strongest": "<1", "kinetic_energy_and_motion": "In 100%"}, {"frequency_cm-1": 179, "symmetry": "A1", "area_percent_of_strongest": 23, "kinetic_energy_and_motion": "In 100%"}, {"frequency_cm-1": 222, "symmetry": "T2", "area_percent_of_strongest": 63, "kinetic_energy_and_motion": "As 72%, In 27%; stretches In–As"}, {"frequency_cm-1": 301, "symmetry": "T2", "area_percent_of_strongest": 100, "kinetic_energy_and_motion": "P 82%, In 17%; stretches In–P"}, {"frequency_cm-1": 320, "symmetry": "T2", "area_percent_of_strongest": "<1", "kinetic_energy_and_motion": "P 96%; stretches In–P"}], "optical_modes_by_where_symmetry_allows_them": {"Raman": "A1 + E", "Raman and infrared": "4T2", "neither Raman nor infrared": "2T1"}, "mean_electronic_permittivity": 10.25}, "structure": {"cell": {"a": 5.934}, "sites": [["In", "4e", 0.2539, 0.2539, 0.2539], ["As", "1a", 0, 0, 0], ["P", "3c", 0, 0.5, 0.5]], "relaxed_in": "r²SCAN+rVV10", "starting_structure": "an ordered model of a disordered alloy, made by putting other elements into a structure from the Materials Project or the Crystallography Open Database and relaxing it with the learned potential PET-OMat"}, "ground_state": {"method": "r²SCAN+rVV10", "program": "dft", "energy_above_hull_meV_per_atom": 4, "magnetic_order": "none"}, "notes_on_the_results": {"notes": ["With a least direct gap of only 0.81 eV in r²SCAN+rVV10, the Raman strengths are rough, and in our test a gap of 1.2 eV gave ZnO the wrong strongest line. They grow fast as a gap narrows, so any error in the gap shows in them, and a laser of 2.33 eV that is near the real gap, or above it, gives other strengths, by resonance.", "Polar modes are given at their transverse frequencies, with only the Raman area that is scattered within about 15 cm⁻¹ of those. Their longitudinal and oblique waves scatter at other frequencies, up to 333 cm⁻¹, and are left out of the lines, the total and the shares.", "A separate calculation of its harmonic spectrum, by frozen waves, found no imaginary mode at its own wavevectors.", "The remaining notes are on the crystal's structure and ground state.", "At its size, the gap in r²SCAN+rVV10 is typically 20 to 40% too narrow, by our tests, and can be under half the real one."]}, "run_times": {"this_property": ["r²SCAN+rVV10 finite-difference Γ-point phonons with their ground state (8 atoms, 108 k-points): 24 s on 16 vCPUs (AMD EPYC).", "r²SCAN DFPT permittivity and Born charges with their ground state (8 atoms, 108 k-points, further k-points of its own for the field's response): 52 s on 4 vCPUs (AMD EPYC).", "r²SCAN DFPT Raman tensors and χ⁽²⁾ with their ground state (8 atoms, 4×4×4 k-mesh, 9×9×9 k-mesh for the density and further k-points of its own for the field's response): 2.4 min on 16 vCPUs (AMD EPYC).", "Together these used 49 vCPU-minutes."]}}